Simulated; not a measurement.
{"formula": "Ca2Hf3S8", "space_group": "C2/m", "property": "elastic stiffness", "method": {"name": "r²SCAN, from the stresses under strains of about 1% with the atoms relaxed, at 0 K", "program": "dft", "known_error": "In our tests of r²SCAN on semiconductors and insulators without moments, the bulk modulus was typically 6% from the measured one (167 crystals), and the shear modulus 4%, mostly too high (57)."}, "notes": ["The constants are the independent ones, in Voigt's notation, with x along a and y in the plane of a and b.", "The first three moduli are a polycrystal's, as Hill's means of Reuss's and Voigt's bounds, and they give the sound speeds and the Debye temperature. The hydrostatic bulk modulus is a single crystal's, in the limit of zero pressure. The minimum conductivity is Cahill's estimate of what vibrations alone would carry in the same solid fully disordered, at high temperature, and isn't the crystal's.", "An elastically stable crystal can still have unstable vibrations.", "The values leave out spin–orbit coupling.", "The remaining notes are on the crystal's structure and ground state.", "The gap in r²SCAN is typically 20 to 30% too narrow, by our tests."], "structure": {"cell": {"a": 13.799, "b": 7.497, "c": 6.39, "beta": 108.93}, "sites": [["Ca", "4i", 0.2614, 0, 0.8394], ["Hf", "2a", 0, 0, 0], ["Hf", "4h", 0, 0.2636, 0.5], ["S", "4i", 0.1072, 0, 0.4069], ["S", "4i", 0.3875, 0, 0.5629], ["S", "8j", 0.1108, 0.2336, 0.9029]], "relaxed_in": "r²SCAN", "starting_structure": "a calculated one from the Alexandria database"}, "values": {"bulk_modulus_GPa": 59.9, "shear_modulus_GPa": 24.4, "young_modulus_GPa": 64.5, "poisson_ratio": 0.32, "elastically_stable": true, "elastic_constants_GPa": {"C11": 96.2, "C12": 28.9, "C13": 43.2, "C22": 104, "C23": 47.1, "C33": 104, "C44": 33.0, "C55": 26.6, "C66": 12.0, "C15": 3.3, "C25": 2.5, "C35": -8.7, "C46": 2.7}, "density_g_per_cm3": 4.63, "hydrostatic_bulk_modulus_GPa": 59.6, "bulk_modulus_bounds_GPa": [59.6, 60.3], "shear_modulus_bounds_GPa": [22.2, 26.7], "universal_anisotropy_index": 1.0, "bulk_over_shear_modulus": 2.45, "young_moduli_along_x_y_z_GPa": [75.8, 80.1, 68.4], "linear_compressibilities_along_x_y_z_per_TPa": [6.78, 5.89, 4.11], "longitudinal_sound_speed_km_per_s": 4.47, "transverse_sound_speed_km_per_s": 2.3, "mean_sound_speed_km_per_s": 2.57, "debye_temperature_K": 265, "minimum_lattice_thermal_conductivity_W_per_m_K": 0.61}, "ground_state": {"method": "r²SCAN", "program": "dft", "energy_above_hull_meV_per_atom": 21, "magnetic_order": "none"}, "run_times": {"this_property": ["r²SCAN relaxation in a fixed cell for the elastic constants, 9 runs (13 atoms, 72 k-points): from 10 s (3 steps) to 22 s (5 steps) on 16 vCPUs (AMD EPYC), summing to 2.6 min."]}}